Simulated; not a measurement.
{"formula": "NaLaFeWO6", "space_group": "P2_1", "property": "band gap", "method": {"name": "HSE06, without phonons or spin–orbit coupling, but for the values that name the coupling", "program": "dft", "known_error": "In our tests on 44 magnetic insulators of 3d metals, HSE06 missed the measured gap, mostly an edge of absorption, by 0.7 eV on average, and was usually too wide."}, "notes": ["Those differ slightly, which adds to the error of any difference between the runs, and can by itself fail a check.", "Whether the gap is direct is judged in the zone of the magnetic cell, which is twice as large as the crystal's primitive cell and folds its bands.", "That is with the moments along c, and is only an estimate, since a magnet's band edges may be other states in the two methods.", "The remaining notes are on the crystal's structure and ground state.", "r²SCAN+U can choose the wrong magnetic order, or give one to a crystal that really has none."], "caution": "The crystal's structure or ground state is in some doubt; see the notes after the results.", "structure": {"cell": {"a": 5.594, "b": 5.629, "c": 7.818, "beta": 90.08}, "sites": [["Na", "2a", 0.2411, 0, 0.4997], ["La", "2a", 0.2555, 0.9378, -0.0006], ["Fe", "2a", 0.2506, 0.47, 0.2545], ["W", "2a", 0.2489, 0.4728, 0.7312], ["O", "2a", 0.0198, 0.777, 0.2804], ["O", "2a", 0.0629, 0.7508, 0.718], ["O", "2a", 0.1717, 0.4879, 0.9963], ["O", "2a", 0.3349, 0.4523, 0.507], ["O", "2a", 0.4556, 0.2117, 0.8018], ["O", "2a", 0.485, 0.1786, 0.1981]], "relaxed_in": "r²SCAN+U (U = 2.5 eV on Fe and 3 eV on W)", "starting_structure": "a calculated one from the Materials Project"}, "values": {"band_gap_eV": 2.4, "gap_type": "indirect", "least_direct_gap_eV": 2.43, "band_gap_with_spin_orbit_eV": 2.29, "sizes_of_the_largest_moments_within_atomic_spheres_μB": {"Fe": 3.43}}, "ground_state": {"method": "r²SCAN+U", "program": "dft", "energy_above_hull_meV_per_atom": 0, "band_gap_eV": 1.99, "band_gap_with_spin_orbit_eV": 1.88, "magnetic_order": "antiferromagnetic"}, "notes_on_the_results": {"notes": ["The gap with spin–orbit coupling is HSE06's, less the 0.11 eV that the coupling takes from the gap in r²SCAN+U on this structure.", "The remaining notes are on the crystal's structure and ground state.", "The lowest calculated mixture of competing phases rests on the fitted energy of Fe, with which that metal's compounds are usually off by 0.1 eV for each of its atoms, and seldom by over 0.3. Alloys and other metal-rich compounds of Fe are left out in r²SCAN+U, and one of them might lower the mixture.", "The ground state's band edges weren't searched for again with spin–orbit coupling, so its gap with that may be too wide."]}, "run_times": {"this_property": ["HSE06 single point with band energies (40 atoms, 18 k-points, bands at 7 k-points, spin-polarised): 3.1 min on 32 vCPUs (AMD EPYC).", "PBEsol+U single point, 2 runs (40 atoms, 9 k-points, spin-polarised): 31 to 34 s each on 4 vCPUs (AMD EPYC).", "PBEsol+U search for the lowest filling of the orbitals (40 atoms, 9 k-points, spin-polarised, light settings): 5.6 min on 4 vCPUs (AMD EPYC).", "HSE06 single point with band energies (40 atoms, 18 k-points, bands at 7 k-points, spin-polarised): 21 min on 32 vCPUs (AMD EPYC).", "Together these used 13 vCPU-hours."]}}